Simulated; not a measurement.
{"formula": "Mg3Si6As8", "space_group": "P4_332", "property": "Bader charges", "method": {"name": "r²SCAN, with Bader's analysis of the density", "program": "our DFT code", "known_error": "In our tests on over 100 crystals, our DFT code's and VASP's mean charges of an element differed by 0.01 e in the median, and by about 0.3 e at most, in perchlorates, where our DFT code's match a calculation with all the electrons."}, "notes": ["Sites are numbered by element in the order of the structure's list, and are given only where an element's atoms differ by 0.05 e or more.", "A Bader charge is not an oxidation state: in a salt it's usually smaller, and in an alloy it also counts how the atoms share the space.", "Our own script averages the atoms' charges, and gives any maximum of the density on a bond between two like atoms of a non-metal or metalloid to those atoms.", "The remaining notes are on the crystal's structure and ground state.", "The gap in r²SCAN is typically 20 to 30% too narrow, by our tests."], "values": {"mean_charges_e": {"Mg": 1.61, "Si": 0.93, "As": -1.3}, "charges_of_unlike_sites_e": {"As1": -1.15, "As2": -1.35}, "mean_basin_volumes_Å3": {"Mg": 7.3, "Si": 14.7, "As": 35.7}}, "structure": {"cell": {"a": 11.657}, "sites": [["Mg", "4a", 0.125, 0.125, 0.125], ["Mg", "8c", 0.4893, 0.4893, 0.4893], ["Si", "24e", 0.051, 0.3208, 0.4184], ["As", "8c", 0.3554, 0.3554, 0.3554], ["As", "24e", 0.111, 0.1345, 0.3721]], "relaxed_in": "r²SCAN", "starting_structure": "a calculated one from the Open Quantum Materials Database"}, "ground_state": {"method": "r²SCAN", "program": "our DFT code", "energy_above_hull_meV_per_atom": 0, "magnetic_order": "none"}, "run_times": {"this_property": ["Our DFT code, r²SCAN single point with Bader charges (68 atoms, 32 k-points): 42 s on 16 vCPUs (AMD EPYC)."]}}